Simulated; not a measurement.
{"formula": "K2MnF6", "space_group": "P6_3mc", "property": "orbital make-up of the electronic states", "method": {"name": "r²SCAN+U (U = 1.7 eV on Mn), with Löwdin's projections of the states", "program": "our DFT code", "known_error": "In our tests on eleven compounds of Cr to Ni, VASP's U, which acts on other orbitals than our DFT code's, gave the d states 1 to 9 points more of the valence edge, in one made the lowest empty state another band's, and moved the d states' centre up by up to 0.4 eV and the anion's p down by up to 0.6 in the five where those were compared, while another choice of orbitals often changes a share by 10 to 60% of itself."}, "notes": ["Our DFT code projects the states on free atoms' orbitals, made orthogonal by Löwdin's method, and our own script averages over energy, so counts and shares are approximate.", "A shell's centre is the mean energy of the middle 80% of its filled states, over all its element's atoms, and its marks are the means around their 10% and 90% points. Its count includes its share of the bonds, so a formally empty shell has one too.", "What a shell has below the lowest energy that is counted, as in the 2s bands of N, O and F, is left out, so its count can be short.", "Energies are from the valence-band top, and states are counted down to −12 eV, or −17 for K 3p. A shell may have gaps between its marks, so its centre is a mean and needn't be a level. Weight in a distant band can pull a mark far out, and the centre too.", "The U lowers the filled states of the shell that it acts on and raises the empty ones, so these figures depend on its size.", "The shares of the highest filled and the lowest empty state are means over any states that are degenerate with them. Those within 0.3 eV can differ, since a flatter band nearby can outweigh that state.", "The rest of the states lies in shells that aren't named, such as most elements' outer s, or in no orbital, as between the atoms. Most metals' empty p shells aren't projected on, so their neighbours' counts and shares take in part of that weight.", "The remaining notes are on the crystal's structure and ground state.", "In our tests on five chlorides and bromides, the gap in r²SCAN with a U was up to 1.5 eV too narrow. We have tested no fluoride, whose gap may be several eV too narrow.", "r²SCAN+U can choose the wrong magnetic order, or give one to a crystal that really has none."], "caution": "The crystal's structure or ground state is in some doubt; see the notes after the results.", "values": {"filled_shells": {"K 3p": {"electrons_per_atom": 6.0, "centre_eV": -9.29, "lower_mark_eV": -9.4, "upper_mark_eV": -9.2}, "Mn 3d": {"electrons_per_atom": 4.6, "centre_eV": -3.08, "lower_mark_eV": -4.3, "upper_mark_eV": -0.1}, "F 2p": {"electrons_per_atom": 5.6, "centre_eV": -1.59, "lower_mark_eV": -3.5, "upper_mark_eV": -0.4}}, "shares_within_0.3_eV_of_the_valence_band_top_percent": {"F 2p": 69, "Mn 3d": 30, "the rest": 2}, "shares_within_0.3_eV_of_the_conduction_band_bottom_percent": {"Mn 3d": 58, "F 2p": 38, "the rest": 4}, "shares_of_the_highest_filled_state_percent": {"F 2p": 64, "Mn 3d": 35, "the rest": 2}, "shares_of_the_lowest_empty_state_percent": {"Mn 3d": 60, "F 2p": 36, "the rest": 5}, "other_spins_edge_below_the_valence_band_top_eV": 0.22, "other_spins_edge_above_the_conduction_band_bottom_eV": 0.66, "top_and_bottom_have_opposite_spins": false}, "structure": {"cell": {"a": 5.679, "c": 9.236}, "sites": [["K", "2a", 0, 0, 0], ["K", "2b", "1/3", "2/3", 0.2271], ["Mn", "2b", "1/3", "2/3", 0.8443], ["F", "6c", 0.1794, 0.8206, 0.7362], ["F", "6c", 0.4825, 0.5175, 0.9592]], "relaxed_in": "r²SCAN+U (U = 1.7 eV on Mn)", "starting_structure": "a calculated one from the Materials Project"}, "ground_state": {"method": "r²SCAN+U", "program": "our DFT code", "energy_above_hull_meV_per_atom": 0, "magnetic_order": "ferromagnetic", "kind_of_order_is_decided_in_this_method": false}, "notes_on_the_results": {"notes": ["The highest energy at which K 3p holds most of the states is −9.13 eV, and the next band begins 4.70 eV above that.", "The remaining notes are on the crystal's structure and ground state.", "The magnetic order is undecided, since the lowest states are too close to rank with confidence.", "The gap depends on the order: in r²SCAN+U and on the same k-points, another state, with opposed spins and no net moment, has a gap that is 0.07 eV wider."]}, "run_times": {"this_property": ["Our DFT code, r²SCAN+U single point with density of states (18 atoms, 75 k-points, 726-point k-mesh for the density of states, spin-polarised): 46 s on 16 vCPUs (AMD EPYC)."]}}